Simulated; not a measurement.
{"formula": "Y3Ge5", "space_group": "Fdd2", "property": "relaxed structure and formation energy", "method": {"name": "r²SCAN", "program": "dft", "known_error": "On alloys and other crystals with few anions or none in our tests, it missed measured formation enthalpies by 0.05 eV per atom and volumes by 1.5% on average."}, "notes": ["A learned potential took the relaxation's first steps, and DFT finished it. No distortion of lower symmetry was looked for, except any that an order of spins or orbitals brings, so the crystal may be unstable against one.", "The hull is built from a list of measured and predicted phases of these elements, in the same method. Most of those were relaxed by a learned potential and then loosely by DFT, which in a few left the potential's cell as it was.", "In our tests the cohesive energies of 22 transition metals missed by 0.4 eV per atom on average, and a compound carries its elements' errors in proportion.", "The states at the Fermi level are averaged over about 0.1 eV.", "A label such as Y1 counts that element's sites, in the structure's order.", "The formation energy is relative to hcp Y (ferromagnetic in r²SCAN, unlike the real metal; the moments lower it by about 40 meV per atom) and diamond Ge."], "caution": "Some of these results are doubtful; see the notes after them.", "structure": {"cell": {"a": 5.77, "b": 17.347, "c": 13.751}, "sites": [["Y", "8a", 0, 0, 0], ["Y", "16b", 0.0112, 0.1675, 0.5075], ["Ge", "8a", 0, 0, 0.444], ["Ge", "16b", -0.0025, 0.1627, 0.0864], ["Ge", "16b", 0.0569, 0.1845, 0.9057]], "relaxed_in": "r²SCAN", "before_relaxation": {"source": "a calculated one from the Materials Project", "space_group": "Fdd2", "cell": {"a": 5.769, "b": 17.369, "c": 13.74}, "sites": [["Y", "8a", 0, 0, 0], ["Y", "16b", 0.0139, 0.1671, 0.5074], ["Ge", "8a", 0, 0, 0.4425], ["Ge", "16b", 0.0011, 0.1626, 0.0862], ["Ge", "16b", 0.0602, 0.1854, 0.9053]]}}, "values": {"formation_energy_eV_per_atom": -0.774, "energy_above_hull_meV_per_atom": 0, "cohesive_energy_eV_per_atom": 4.74, "band_gap_eV": 0.0, "states_at_fermi_level_per_eV_per_atom": 0.35, "unenhanced_sommerfeld_coefficient_mJ_per_K2_per_mol_of_atoms": 0.84, "density_g_per_cm3": 6.08, "volume_Å3_per_atom": 21.51, "magnetic_order": "none", "dimensions_of_bonding": 3, "is_polar": true, "nearest_neighbours_Å": {"Ge–Ge": 2.54, "Y–Ge": 2.95}, "neighbours": {"Y1": "10 Ge (8 at 2.99 to 3.08 and 2 at 3.47 Å)", "Y2": "10 Ge at 2.95 to 3.46 Å", "Ge1": "2 Ge at 2.55 Å (109° apart) and 6 Y (2 at 2.99, 2 at 3.03 and 2 at 3.24 Å)", "Ge2": "3 Ge (1 at 2.54, 1 at 2.55 and 1 at 2.63 Å) and 6 Y at 3.01 to 3.16 Å", "Ge3": "2 Ge at 2.54 and 2.63 Å (100° apart) and 6 Y (4 at 2.95 to 3.00 and 2 at 3.46 to 3.47 Å) [2 more Ge at 3.18 to 3.32 Å]"}, "shortest_distances_of_other_pairs_Å": {"Y–Y": 3.93}, "lowest_mixture_of_other_formulas": [{"formula": "Y3Ge4", "space_group": "Cmcm", "share_of_atoms": 0.875, "formation_energy_eV_per_atom": -0.868, "structure_is_from": "the Materials Project"}, {"formula": "Ge", "share_of_atoms": 0.125}], "energy_above_that_mixture_meV_per_atom": -15}, "notes_on_the_results": {"notes": ["Learned potentials relaxed some other structures of this formula and put them higher, and DFT didn't calculate them, so one may still be lower. The nearest is in space group P-62c, and is estimated to lie about 10 meV per atom higher.", "The relaxed crystal is itself among the listed phases, one from the Materials Project, and the Materials Project or the COD lists a sample in its space group.", "No lower state came from starting with parallel spins."]}, "run_times": {"relaxation_and_ground_state": ["r²SCAN single point, 2 runs (16 atoms): 19 s (96 k-points, light settings) and 77 s (24 k-points, spin-polarised) on 4 vCPUs.", "r²SCAN single point, 3 runs (16 atoms): from 25 s to 74 s (both of those: 96 k-points, spin-polarised, light settings) on 16 vCPUs, summing to 2.2 min.", "r²SCAN relaxation (16 atoms, 160 k-points, 7 steps): 2.1 min on 16 vCPUs (Intel Xeon).", "r²SCAN single point with band energies (16 atoms, 160 k-points, bands at 121 k-points): 77 s on 16 vCPUs (AMD EPYC).", "Together these used 96 vCPU-minutes."]}}